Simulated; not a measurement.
{"formula": "Cu2MgSnTe4", "space_group": "I-42m", "property": "point defect", "of": {"defect": "F on Te's site"}, "method": {"name": "r²SCAN+rVV10 supercell at one k-point, searched from several starting structures in PBEsol, corrected for its size, and set against HSE06's band edges", "program": "VASP 6.6.1, with our DFT code for the band edges and the permittivity, and pydefect 0.10.1 for the correction", "known_error": "Twenty donors' levels were 0.15 eV from measured ones on average, but the seven deeper than 0.1 eV were 0.4 off and the worst 1.4; formation energies were 0.5 eV off for Schottky and Frenkel pairs, nearly all in halides, and a like calculation of neutral oxygen vacancies was 0.8 eV off."}, "notes": ["Charges from +1 to −1 were calculated, in a supercell of 48 atoms whose images lie 11.6 Å apart. There, at one mean-value k-point, away from Γ, VASP relaxed eleven defect structures with PBEsol, and then, with r²SCAN+rVV10, the best at each charge that the defect held. A relaxation stops, often at its first step in the second functional, once it is predicted to gain under 4 meV more in the first or 8 meV in the second, and that gain is counted. One that runs out of steps may have up to 50 meV left. The size correction (after Kumagai and Oba) uses a static permittivity of 11.1 to 12.1 by axis, from our DFT code's perturbation theory with r²SCAN. That functional gives this crystal a direct gap of only 0.41 eV, so the permittivity is a rough one, from a coarse k-mesh that avoids the points of high symmetry.", "F₂ is taken as no richer than at 1000 K and 1 bar, and all else is at 0 K.", "Only the nearest neighbours are listed, so longer bonds may be left out.", "The remaining notes are on the crystal's structure and ground state.", "The ground state's two gaps alone don't show whether spin–orbit coupling has inverted the bands.", "r²SCAN+rVV10 puts Cu's and Ag's filled d levels too high, so such a compound's gap is typically 0.6 to 1.1 eV too narrow, and can close.", "With spin–orbit coupling a gap in r²SCAN+rVV10 is usually too narrow, unless the bands are inverted, so it needn't be nearer the real one than the gap without."], "values": {"host_band_gap_eV": 0.93, "stable_charges": [1, -1], "further_charges_may_be_stable": true, "transition_levels": [{"charges": "+1/-1", "above_valence_band_eV": 0.34, "below_conduction_band_eV": 0.59}], "formation_energy_with_fermi_level_at_valence_band_top_eV": {"+1": 2.09, "0": 2.51, "-1": 2.78}, "formation_energy_with_fermi_level_in_mid_gap_eV": 2.31, "growth_for_these_energies": {"favours_the_defect": "most", "chemical_potentials_from_elements_at_0_K_eV": {"F": -4.89, "Te": -0.22}, "in_equilibrium_with": ["the phases into which the crystal would decompose, in its place", "elemental Cu", "solid MgTe from the Materials Project", "solid SnTe from the Materials Project", "solid Cu₅Sn₂Te₇ from the Materials Project", "solid MgF₂ from the Materials Project"]}, "capture_of_a_carrier": {"charge_before": 1, "captures": "electron", "zero_phonon_line_eV": 0.52, "relaxation_energy_eV": 0.45, "mean_phonon_energy_meV": 16, "huang_rhys_factor": 29.2, "classical_barrier_to_nonradiative_capture_eV": 0.0, "emission_peak_if_radiative_eV": null, "emission_width_at_300_K_eV": null}}, "structure": {"cell": {"a": 6.197, "c": 12.299}, "sites": [["Cu", "4d", 0, 0.5, 0.25], ["Mg", "2a", 0, 0, 0], ["Sn", "2b", 0, 0, 0.5], ["Te", "8i", 0.2497, 0.2497, 0.1405]], "relaxed_in": "r²SCAN+rVV10", "starting_structure": "a calculated one from the Open Quantum Materials Database"}, "ground_state": {"method": "r²SCAN+rVV10", "program": "our DFT code", "energy_above_hull_meV_per_atom": 28, "magnetic_order": "none"}, "notes_on_the_results": {"notes": ["Aligned by the mean electrostatic potential, HSE06's valence-band top lies 0.43 eV below r²SCAN+rVV10's, and its conduction-band bottom 0.10 eV above r²SCAN+rVV10's, whose gap is 0.40 eV with the supercell's settings. These values leave out spin–orbit coupling, which narrows the ground state's gap by 0.16 eV. Unless it is said below, a deep level stays put while those edges move, so its depth changes by that edge's shift.", "The level (+1/−1) takes more than one electron at once, but there the charge 0 lies 0.07 eV higher, so near that a negative U isn't shown.", "At a charge of +1, it has 1 Mg at 1.92 Å and 1 Sn at 2.17 Å, where Te had 2 Cu at 2.57 Å, 1 Mg at 2.79 Å and 1 Sn at 2.79 Å (of which 2 Cu are now 3.96 to 4.06 Å away), and lies 1.2 Å off the site. At a charge of −1, it has 1 Mg at 1.85 Å and 1 Cu at 2.18 Å, where Te had 2 Cu at 2.57 Å, 1 Mg at 2.79 Å and 1 Sn at 2.79 Å (of which 1 Cu is now 3.96 Å away and 1 Sn is now 3.01 Å away), and lies 1.2 Å off the site.", "These energies put the crystal 28 meV per atom above its competing phases of other formulas, which is within the functional's error, so it is taken as level with them, which narrows the chemical potentials' range or fixes them.", "At a charge of +1 the defect can capture an electron from the conduction-band bottom, which frees 0.52 eV. The atoms then move, by 8.1 amu^½ Å in mass-weighted distance, and give 0.45 eV to phonons, so the emission peaks at 0.06 eV. Of that relaxation, 0.02 eV is the correction for the cell's size, mostly for the ions' polarisation beyond it. The motion and its forces are only those within the cell. By the forces that set off that motion, the phonons' mean energy is 16 meV, and so the Huang–Rhys factor is 29. That makes the band 0.20 eV wide at half its height in the cold, and 0.37 eV at 300 K. The two states' parabolas cross 0.00 eV up, which is the classical barrier to capture without light. Any error in HSE06's gap passes into these energies. This capture is at the level (+1/0), 0.41 eV above the valence-band top and 0.52 eV below the conduction-band bottom. That isn't among the levels above, since the state at a charge of 0 misses being stable by 0.07 eV where it comes nearest. In that state, with one unpaired electron and 50% of the atoms' spin on one Sn and two Te, it has 1 Mg at 1.85 Å and 1 Sn at 2.29 Å, where Te had 2 Cu at 2.57 Å, 1 Mg at 2.79 Å and 1 Sn at 2.79 Å (of which 2 Cu are now 3.79 to 3.84 Å away), and lies 1.1 Å off the site. Stiff modes rule the phonons' mean energy, so the Huang–Rhys factor is a lower bound. By these energies so much of what the capture frees goes to phonons that it would hardly give light, so its peak and width are only for information. In our tests in GaN, this method's emission peaks were 0.15 to 0.9 eV too low."]}, "run_times": {"this_property": ["Our DFT code, r²SCAN single point, 2 runs (8 atoms): 11 s (144 k-points) and 16 s (36 k-points) on 4 vCPUs (AMD EPYC).", "Our DFT code, r²SCAN single point with band energies, 3 runs (8 atoms): from 10 s (75 k-points, bands at 4 k-points) to 23 s (5×5×5 k-mesh, bands at 61 k-points) on 4 vCPUs (AMD EPYC), summing to 47 s.", "Our DFT code, HSE06 single point with band energies (8 atoms, 75 k-points, bands at 2 k-points): 76 s on 16 vCPUs (AMD EPYC).", "Our DFT code, HSE06 single point (8 atoms, 75 k-points): 31 s on 16 vCPUs (AMD EPYC).", "Our DFT code, r²SCAN DFPT permittivity and Born charges with their ground state (8 atoms, 32 k-points): 6.8 min on 4 vCPUs (AMD EPYC).", "Our DFT code, r²SCAN DFPT Γ-point phonons with their ground state (8 atoms, 32 k-points): 30 min on 4 vCPUs (AMD EPYC).", "pydefect, finite-size charge corrections, 11 runs: 2 to 3 s each on 4 vCPUs (AMD EPYC), summing to 26 s.", "Its runs, timed or not, include those on the perfect crystal, and any on an element, but not those behind its hull of competing phases."]}}